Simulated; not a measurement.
{"material": "Al0.75Sc0.25N with Ga on 16.7% of the cation sites, stress-free", "series": ["Wurtzites with 8 Ga on cation sites, in a cell of 48 formula units, stress-free: the host changes", "Al0.75Sc0.25N with 8 X on cation sites, in a cell of 48 formula units, stress-free: the element X changes", "Al0.75Sc0.25N with n Ga on cation sites, in a cell of 48 formula units, stress-free: the number n changes"], "method": "Plane-wave PAW DFT in our DFT code, with static nuclei, in a neutral periodic cell of 48 formula units, Al28Sc12Ga8N48. Structures were searched with the learned potential PET-MAD, which also proposed the steps, and relaxed on r²SCAN+rVV10's forces at the k-point (¼, ¼, ¼). Values in r²SCAN, PBEsol and LDA are each relaxed again in that functional, on its own lattice, and HSE06's are single points on the r²SCAN+rVV10 structures. Energies, gaps and charges are taken on four k-points that include Γ, after a search for lower electronic states, which also tries spin in the main method, and in the others if the gap is narrow. A gap is between the last filled and the first empty level there, a defect's included. The smooth cutoff is centred at 570 eV, or 510 eV in HSE06. The cell's size and c/a are free, and it keeps its hexagonal or cubic shape. The cations are in one fixed quasi-random arrangement. Coordinations are Hoppe's effective ones, with their weighted bond lengths. The layered structure is the wurtzite's own cell, relaxed with each column's mean buckling held at zero, so it needn't be a minimum. Rock salt and zinc blende have a quasi-random arrangement of their own. Two cells' levels are lined up by the mean electrostatic potential at their N atoms. There is no vibrational, surface or interface energy.", "known_errors": ["The checks against measurements give mean differences, for r²SCAN+rVV10 unless another method is named. Our marks were set beforehand. A value's is in brackets, and changes between compositions or stresses have to be within 50% of their size, with 80% going the right way.", "The lattice constant a, against AlScN and GaScN films: 0.8% off on 13 values (mark 1%); the changes are 31% off; 9 of 9 go the right way. This met our marks.", "The ratio c/a, against AlScN, AlBN, GaScN and ZnMgO films: 0.9% off on 20 values (mark 1.5%); the changes are 33% off; 12 of 12 go the right way. This met our marks.", "The HSE06 gap, against AlScN, AlBN, AlYN and ZnMgO films: 12% off on 13 values (mark 10%); the changes are 39% off; 7 of 8 go the right way. This missed our marks.", "The dopant's share past which rock salt is lower than wurtzite, against where it first appears in films: 33% off on 4 values (mark 25%). This missed our marks. It's 49% against 35 to 40% in AlScN, 37% against 58% in ZnMgO, and 19% against 30% in AlCrN.", "Other dopants weren't checked, nor the effects of vacancies or strain.", "VASP's r²SCAN+rVV10 differs by 1% on 7 energies (of 339 meV per formula unit on average).", "In undoped crystals, on 33 energies (of 350 meV per formula unit on average), the differences from the RPA are 3% for r²SCAN+rVV10, 5% for r²SCAN, 9% for PBEsol, 6% for LDA and 4% for HSE06.", "A doped cell's stress-free phases are searched twice, the second time harder. So a lower form may remain.", "Another quasi-random arrangement of the dopants changed 36 energies between phases by 5% on average, and 27 meV per formula unit at most."], "energy_over_the_wurtzite_phase_meV_per_formula_unit": {"layered hexagonal (held flat)": {"r²SCAN+rVV10": 165.9, "r²SCAN": 176.9, "PBEsol": 130.7, "LDA": 125.4, "HSE06": 166.0, "methods_agree_on_the_sign": "yes"}, "rock salt": {"r²SCAN+rVV10": 241.1, "r²SCAN": 288.4, "PBEsol": 169.2, "LDA": 152.4, "HSE06": 256.3, "methods_agree_on_the_sign": "yes"}, "zinc blende": {"r²SCAN+rVV10": 89.8, "r²SCAN": 89.1, "PBEsol": 82.8, "LDA": 85.1, "HSE06": 93.9, "methods_agree_on_the_sign": "yes"}}, "lowest_of_these": {"r²SCAN+rVV10": "wurtzite", "r²SCAN": "wurtzite", "PBEsol": "wurtzite", "LDA": "wurtzite", "HSE06": "wurtzite"}, "changes": {"from": "AlN with Sc on 25% of the cation sites, stress-free", "the layered hexagonal (held flat) phase's energy over the wurtzite phase's, in meV per formula unit": {"r²SCAN+rVV10": 54.3, "r²SCAN": 54.6, "PBEsol": 55.9, "LDA": 59.0, "HSE06": 56.3, "methods_agree_on_the_sign": "yes"}, "the rock salt phase's energy over the wurtzite phase's, in meV per formula unit": {"r²SCAN+rVV10": 83.4, "r²SCAN": 86.0, "PBEsol": 94.7, "LDA": 99.0, "HSE06": 96.0, "methods_agree_on_the_sign": "yes"}, "the zinc blende phase's energy over the wurtzite phase's, in meV per formula unit": {"r²SCAN+rVV10": -10.0, "r²SCAN": -9.8, "PBEsol": -10.6, "LDA": -11.4, "HSE06": -9.8, "methods_agree_on_the_sign": "yes"}, "the wurtzite phase's gap, in eV": {"r²SCAN+rVV10": 0.0, "r²SCAN": -0.02, "PBEsol": 0.0, "LDA": 0.03, "HSE06": -0.02, "methods_agree_on_the_sign": "too close to tell"}, "the wurtzite phase's last filled and first empty levels, in eV": {"HSE06": [0.19, 0.18]}}, "phases": {"wurtzite": {"search": "PET-MAD relaxed 51 starts, of which 51 kept this phase, and r²SCAN+rVV10 refined 2.", "r²SCAN+rVV10": {"a_A": 3.228, "c_A": 5.052, "c_over_a": 1.565, "mean_u": 0.3883, "least_and_most_buckling_of_a_column_A": [0.37, 0.65], "volume_per_cation_site_A3": 22.79, "by_element": {"Al": {"coordination": 4.0, "bond_A": 1.901, "bader_charge_e": 2.5}, "Ga": {"coordination": 4.0, "bond_A": 1.957, "bader_charge_e": 1.65}, "Sc": {"coordination": 4.0, "bond_A": 2.073, "bader_charge_e": 1.89}, "N": {"coordination": 3.8, "bond_A": 1.939, "bader_charge_e": -2.2}}}, "r²SCAN": {"a_A": 3.231, "c_A": 5.065}, "PBEsol": {"a_A": 3.232, "c_A": 5.05}, "LDA": {"a_A": 3.207, "c_A": 5.003}, "gap_eV": {"r²SCAN+rVV10": 3.93, "r²SCAN": 3.95, "PBEsol": 3.43, "LDA": 3.43, "HSE06": 4.79}}, "layered hexagonal (held flat)": {"r²SCAN+rVV10": {"a_A": 3.399, "c_A": 4.317, "c_over_a": 1.27, "mean_u": 0.5, "least_and_most_buckling_of_a_column_A": [0.0, 0.0], "volume_per_cation_site_A3": 21.6, "by_element": {"Al": {"coordination": 4.5, "bond_A": 1.968, "bader_charge_e": 2.51}, "Ga": {"coordination": 4.4, "bond_A": 2.001, "bader_charge_e": 1.71}, "Sc": {"coordination": 4.9, "bond_A": 2.108, "bader_charge_e": 1.88}, "N": {"coordination": 4.5, "bond_A": 2.003, "bader_charge_e": -2.22}}}, "r²SCAN": {"a_A": 3.403, "c_A": 4.325}, "PBEsol": {"a_A": 3.406, "c_A": 4.309}, "LDA": {"a_A": 3.379, "c_A": 4.267}, "gap_eV": {"r²SCAN+rVV10": 2.32, "r²SCAN": 2.33, "PBEsol": 1.92, "LDA": 1.87, "HSE06": 3.18}, "last_filled_and_first_empty_levels'_shifts_from_the_wurtzite_phase_eV": {"HSE06": [1.22, -0.39]}}, "rock salt": {"search": "PET-MAD relaxed 51 starts, of which 51 kept this phase, and r²SCAN+rVV10 refined 2.", "r²SCAN+rVV10": {"a_A": 4.197, "volume_per_cation_site_A3": 18.49, "by_element": {"Al": {"coordination": 5.9, "bond_A": 2.06, "bader_charge_e": 2.53}, "Sc": {"coordination": 5.9, "bond_A": 2.162, "bader_charge_e": 1.9}, "Ga": {"coordination": 5.9, "bond_A": 2.106, "bader_charge_e": 1.73}, "N": {"coordination": 5.8, "bond_A": 2.089, "bader_charge_e": -2.24}}}, "r²SCAN": {"a_A": 4.203}, "PBEsol": {"a_A": 4.199}, "LDA": {"a_A": 4.164}, "gap_eV": {"r²SCAN+rVV10": 2.34, "r²SCAN": 2.36, "PBEsol": 1.86, "LDA": 1.81, "HSE06": 3.17}, "last_filled_and_first_empty_levels'_shifts_from_the_wurtzite_phase_eV": {"HSE06": [0.92, -0.7]}}, "zinc blende": {"search": "PET-MAD relaxed 51 starts, of which 51 kept this phase, and r²SCAN+rVV10 refined 2.", "r²SCAN+rVV10": {"a_A": 4.51, "volume_per_cation_site_A3": 22.94, "by_element": {"Al": {"coordination": 4.0, "bond_A": 1.907, "bader_charge_e": 2.48}, "Sc": {"coordination": 4.0, "bond_A": 2.065, "bader_charge_e": 1.87}, "Ga": {"coordination": 4.0, "bond_A": 1.958, "bader_charge_e": 1.61}, "N": {"coordination": 3.9, "bond_A": 1.943, "bader_charge_e": -2.19}}}, "r²SCAN": {"a_A": 4.517}, "PBEsol": {"a_A": 4.514}, "LDA": {"a_A": 4.476}, "gap_eV": {"r²SCAN+rVV10": 3.42, "r²SCAN": 3.45, "PBEsol": 2.94, "LDA": 2.94, "HSE06": 4.19}, "last_filled_and_first_empty_levels'_shifts_from_the_wurtzite_phase_eV": {"HSE06": [-0.19, -0.79]}}}, "r²SCAN+rVV10_structure_of_the_wurtzite_phase": {"cell_A": [[9.683, 0.0, 0.0], [0.0, 11.181, 0.0], [0.0, 0.0, 10.104]], "fractional_positions": {"Al": "0.9993 0.0039 0.0001; 0.1609 0.2511 0.0031; 0.9986 0.1630 0.2500; 0.1625 0.4121 0.2475; 0.9941 0.0013 0.5021; 0.9941 0.1665 0.7528; 0.0002 0.4995 0.9996; 0.1569 0.9207 0.2571; 0.9948 0.4982 0.5029; 0.1572 0.7534 0.5061; 0.9920 0.6655 0.7489; 0.1586 0.9195 0.7469; 0.3303 0.1725 0.2602; 0.5024 0.4086 0.2582; 0.5095 0.2490 0.4991; 0.3328 0.4966 0.0093; 0.5009 0.7494 0.9992; 0.5064 0.9213 0.2559; 0.5084 0.7509 0.5040; 0.5032 0.9140 0.7473; 0.8369 0.2467 0.0008; 0.6695 0.1615 0.2560; 0.8341 0.2493 0.5024; 0.6749 0.1645 0.7477; 0.8384 0.7499 0.9991; 0.8379 0.9207 0.2507; 0.6755 0.5004 0.5029; 0.8403 0.9167 0.7507", "Ga": "0.1540 0.2525 0.5003; 0.1587 0.4162 0.7554; 0.0023 0.6701 0.2535; 0.6737 0.9990 0.5046; 0.8377 0.4145 0.7530; 0.6672 0.5015 0.0008; 0.8337 0.7508 0.5019; 0.6752 0.6715 0.7545", "Sc": "0.1562 0.7509 0.9913; 0.3294 0.9996 0.0058; 0.5030 0.2528 0.0024; 0.3327 0.9951 0.4840; 0.3289 0.1645 0.7376; 0.5053 0.4170 0.7415; 0.3319 0.6723 0.2448; 0.3283 0.4971 0.4858; 0.3329 0.6689 0.7432; 0.6725 0.9957 0.9919; 0.8367 0.4122 0.2446; 0.6692 0.6712 0.2428", "N": "0.0004 0.0030 0.1899; 0.1624 0.2473 0.1939; 0.9922 0.1623 0.4386; 0.1453 0.4139 0.4330; 0.9972 0.0049 0.6903; 0.1465 0.2531 0.6922; 0.9990 0.1680 0.9425; 0.1655 0.4168 0.9508; 0.0131 0.5062 0.1851; 0.1590 0.7639 0.1948; 0.0014 0.6620 0.4474; 0.1455 0.9119 0.4433; 0.9984 0.5040 0.6910; 0.1481 0.7560 0.6973; 0.9835 0.6552 0.9346; 0.1545 0.9265 0.9334; 0.3311 0.0034 0.2233; 0.5017 0.2440 0.2098; 0.3342 0.1819 0.4504; 0.5176 0.4121 0.4481; 0.3322 0.9832 0.6930; 0.5158 0.2400 0.6866; 0.3219 0.1740 0.9442; 0.4962 0.4274 0.9457; 0.3343 0.4841 0.2040; 0.4998 0.7677 0.1845; 0.3319 0.6840 0.4575; 0.5170 0.9088 0.4413; 0.3217 0.4935 0.6876; 0.5143 0.7548 0.6898; 0.3406 0.6592 0.9575; 0.4971 0.9057 0.9333; 0.6692 0.0002 0.2000; 0.8329 0.2343 0.1885; 0.6719 0.1667 0.4442; 0.8343 0.4141 0.4512; 0.6721 0.9980 0.7027; 0.8348 0.2467 0.6906; 0.6799 0.1718 0.9336; 0.8379 0.4122 0.9518; 0.6546 0.4928 0.1929; 0.8459 0.7612 0.1864; 0.6661 0.6629 0.4482; 0.8379 0.9174 0.4397; 0.6820 0.5081 0.6905; 0.8383 0.7558 0.6944; 0.6698 0.6721 0.9524; 0.8508 0.9093 0.9376"}}, "run_times": ["one phase's search with PET-MAD, and its r²SCAN+rVV10 relaxations in our DFT code, 6 runs (96 atoms): 101 to 332 s each on 8 vCPUs (AMD EPYC, Intel Xeon).", "one route's r²SCAN+rVV10 relaxations and elastic bands in our DFT code, with starts and steps from PET-MAD (96 atoms): 876 s on 8 vCPUs (Intel Xeon).", "r²SCAN+rVV10 single points in our DFT code, with a search for lower electronic states and Bader charges (96 atoms): 679 s on 16 vCPUs (AMD EPYC 9755).", "the phases, bands and saddle relaxed again in r²SCAN, in our DFT code, with steps from PET-MAD (96 atoms): 776 s on 8 vCPUs (Intel Xeon).", "r²SCAN single points in our DFT code, with a search for lower electronic states (96 atoms): 127 s on 16 vCPUs (AMD EPYC).", "the phases, bands and saddle relaxed again in PBEsol, in our DFT code, with steps from PET-MAD (96 atoms): 520 s on 8 vCPUs (Intel Xeon).", "PBEsol single points in our DFT code, with a search for lower electronic states (96 atoms): 115 s on 16 vCPUs (Intel Xeon).", "the phases, bands and saddle relaxed again in LDA, in our DFT code, with steps from PET-MAD (96 atoms): 547 s on 8 vCPUs (Intel Xeon).", "LDA single points in our DFT code, with a search for lower electronic states (96 atoms): 52 s on 16 vCPUs (AMD EPYC).", "HSE06 single points in our DFT code, with a search for lower electronic states (96 atoms): 1,143 s on 16 vCPUs (AMD EPYC)."]}